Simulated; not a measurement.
{"formula": "NaOsO3", "space_group": "Pnma", "property": "the elastic constants, and the bulk, shear and Young's moduli", "method": {"name": "small strains, starting from the crystal as relaxed in LDA", "program": "our DFT code", "run_in": "LDA", "as_run": ["Our DFT code strained the relaxed crystal, in LDA."], "in_general": "The cell is strained slightly along each independent direction, its atoms are relaxed, and the elastic constants are read from the stresses, in the ground state's own method and magnetic order. The moduli are Hill's means for a dense polycrystal at 0 K. They say how a perfect crystal gives at first, and nothing of when it yields or breaks. Our DFT code, VASP or ABINIT gives the forces and stresses, and our own scripts fit the constants to them. Outside our DFT code they also relax the atoms, and they correct VASP's stress for its cutoff."}, "notes": ["Our DFT code strained the relaxed crystal, in LDA."], "caution": "Some of these results are doubtful; see the notes after them.", "values": {"bulk_modulus_in_GPa": 170, "shear_modulus_in_GPa": 95, "Young's_modulus_in_GPa": 241}, "structure": {"cell": {"a": 5.316, "b": 7.446, "c": 5.238}, "sites": [["Na", "4c", 0.04, 0.25, 0.4872], ["Os", "4a", 0, 0, 0], ["O", "4c", 0.49, 0.25, 0.5901], ["O", "8d", 0.2113, 0.5436, 0.7095]], "relaxed_in": "LDA", "starting_structure": "a calculated one from the Materials Project"}, "notes_on_the_results": {"notes": ["Elastic constants in GPa (atoms relaxed under strains of about 2%, x along a and y in the plane of a and b): C₁₁ = 307, C₁₂ = 70.9, C₁₃ = 163, C₂₂ = 385, C₂₃ = 55.0, C₃₃ = 267, C₄₄ = 65.6, C₅₅ = 158, C₆₆ = 73.8.", "A polycrystal, by Hill's mean: bulk modulus 170 GPa, shear modulus 95.5 GPa, Young's modulus 241 GPa, Poisson's ratio 0.26.", "A strain moves atoms by up to 0.07 Å, so a constant may depend on the strain's size."]}, "run_times": {"this_calculation": ["Our DFT code, LDA relaxation in a fixed cell for the elastic constants, 7 runs (20 atoms, 1,521 k-points): from 27 s (3 steps) to 2.4 min (7 steps) on 16 vCPUs (AMD EPYC), summing to 12 min.", "Our DFT code, LDA single point for the elastic constants (20 atoms, 1,521 k-points): 10 s on 16 vCPUs (AMD EPYC).", "Together these used 3.2 vCPU-hours."]}}